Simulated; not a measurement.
{"formula": "Ga2Si2O7", "space_group": "C2/m", "property": "refractive index and optical absorption", "method": {"name": "r²SCAN by independent particles, moved to HSE06's gap, without excitons, local fields, phonons or spin–orbit coupling", "program": "dft", "known_error": "In our tests on 54 crystals with direct gaps over 1.2 eV, it missed the refractive index measured below the gap by 3% on average, while Abbe numbers were about a quarter too high, and absorption near the edge was often only half the measured."}, "notes": ["The remaining notes are on the crystal's structure and ground state.", "The gap in r²SCAN is typically 20 to 30% too narrow, by our tests."], "values": {"refractive_index_at_long_wavelengths": 1.74, "electronic_permittivity": 3.01, "refractive_index_at_589_nm": 1.75, "refractive_index_at_589_nm_by_polarisation": {"nearly perpendicular to the ab plane": 1.73, "along b": 1.74, "at 4° from a": 1.78}, "birefringence_at_long_wavelengths": 0.055, "birefringence_at_589_nm": 0.059, "abbe_number": 66, "onset_of_direct_absorption_at_1_per_μm_eV": 5.82, "onset_above_band_gap_eV": 0.08, "onset_of_direct_absorption_at_10_per_μm_eV": 7.09, "direct_absorption_at_589_nm_per_μm": 0, "efficiency_of_an_ideal_solar_cell_0.5_μm_thick_by_direct_absorption_percent": 0.0}, "structure": {"cell": {"a": 6.279, "b": 8.074, "c": 4.669, "beta": 105.13}, "sites": [["Ga", "4g", 0, 0.3111, 0], ["Si", "4i", 0.2248, 0, 0.4043], ["O", "2c", 0, 0, 0.5], ["O", "4i", 0.4077, 0, 0.7284], ["O", "8j", 0.2305, 0.1667, 0.2092]], "relaxed_in": "r²SCAN", "starting_structure": "a calculated one from the Alexandria database"}, "ground_state": {"method": "r²SCAN", "program": "dft", "energy_above_hull_meV_per_atom": 60, "magnetic_order": "none"}, "notes_on_the_results": {"notes": ["Every transition is moved up by 1.18 eV, which makes the least direct gap 5.74 eV, as in HSE06. That is also its band gap.", "The transition across r²SCAN's least direct gap, at Γ, is allowed: its Kane energy 2|p|²/m is 2.00 eV, as a mean over polarisations.", "Some polarisation reaches 1 per μm at 5.75 eV, and at 6.47 eV all of them do, a spread of 0.73 eV. The first polarisation lies at 24° from a and the last at 38° from c, 88° apart.", "Up to 13 eV, the mean ε₂, smoothed, has a peak of 4.0 at 11.9 eV.", "The onsets share the error of HSE06's gap. In our tests on crystals other than halides to which it gave 4 to 6 eV, HSE06 missed 14 measured band gaps by 0.4 eV on average, nearly always too narrow, and 28 edges of absorption by as much, either way.", "The remaining notes are on the crystal's structure and ground state.", "Another structure of this formula, one from Alexandria in space group P2_1/c, lies 28 meV per atom below the crystal."]}, "run_times": {"this_property": ["HSE06 single point with band energies (11 atoms, 48 k-points, bands at 5 k-points): 12 s on 16 vCPUs (AMD EPYC).", "r²SCAN single point with independent-particle optics, 2 runs (11 atoms, 144 k-points): 11 s (1 k-point for the optics, 19 empty bands) and 3.9 min (28 empty bands) on 4 vCPUs.", "Together these used 20 vCPU-minutes."]}}